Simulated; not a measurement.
{"formula": "Ag3SnCl8", "space_group": "C222", "property": "plasma frequency and Fermi velocity", "method": {"name": "r²SCAN+rVV10", "program": "The DFT code and BoltzTraP2 26.3.1", "known_error": "In our tests on 28 metals, its plasma frequencies missed the measured ones by 13% in the median and were mostly too high, most of all in the magnets Fe and FeSn, at 1.7 and 2.6 times the measured."}, "notes": ["BoltzTraP2 interpolated the bands from 833 irreducible k-points. The sums over the Fermi surface are at 300 K, without spin–orbit coupling. The plasma frequency is Drude's, unscreened. All electrons are taken to have one mean free path λ, which isn't calculated. Correlations that make electrons heavier are left out.", "These are the figures of the magnetic order that is given, and can change much with that order.", "The remaining notes are on the crystal's structure and ground state.", "Without a U, r²SCAN+rVV10 can turn an insulating oxide or halide with moments into a metal.", "r²SCAN+rVV10 can give a metal moments that are too large, or that the real one lacks, and can choose the wrong order."], "caution": "Some of these results are doubtful; see the notes after them.", "values": {"plasma_frequency_eV": 1.66, "rms_fermi_velocity_1e5_m_per_s": 2.33, "resistivity_times_mean_free_path_1e-16_ohm_m2": 57.5, "lowest_plasma_frequency_eV": 0.13, "highest_plasma_frequency_eV": 2.14, "resistivity_times_mean_free_path_along_best_axis_1e-16_ohm_m2": 35.8, "resistivity_times_mean_free_path_along_worst_axis_1e-16_ohm_m2": null, "spin_polarisation_of_current_percent": 9}, "structure": {"cell": {"a": 7.055, "b": 11.012, "c": 7.614}, "sites": [["Ag", "2a", 0, 0, 0], ["Ag", "4k", 0.25, 0.25, 0.7632], ["Sn", "2d", 0, 0, 0.5], ["Cl", "4g", 0, 0.2352, 0], ["Cl", "4h", 0, 0.2259, 0.5], ["Cl", "8l", 0.25, -0.0026, 0.7218]], "relaxed_in": "r²SCAN+rVV10", "starting_structure": "a calculated one from the Alexandria database"}, "ground_state": {"method": "r²SCAN+rVV10", "program": "dft", "energy_above_hull_meV_per_atom": 13, "magnetic_order": "ferromagnetic"}, "notes_on_the_results": {"notes": ["The plasma frequency is 2.14 eV along a, 1.92 along c and 0.13 along b, with a root mean square of 1.66.", "The resistivity times λ is 35.8 × 10⁻¹⁶ Ω m² along c, 42.1 along a and 2200 along b, with a harmonic mean of 57.5. A product of over 999 isn't given as a value, since it is only rough, and the k-mesh's noise can make it far too low.", "The mean plasma frequency is 1.22 eV for the majority spin and 1.12 eV for the minority spin, which add in squares. In these sums the two spins have 0.08 and 0.40 states per eV and atom, with root-mean-square velocities of 4.34 and 1.71 × 10⁵ m/s. With one relaxation time, the current's spin polarisation is 9%, in favour of the majority spin.", "A plasma frequency under 0.2 eV may be mostly the k-mesh's noise.", "The remaining notes are on the crystal's structure and ground state.", "The ground state's Fermi level lies about 0.6 eV below a gap of about 1.2 eV, with 1 hole between them for every 12 atoms."]}, "run_times": {"this_property": ["r²SCAN+rVV10 single point with band energies, 8 runs (12 atoms, 300 k-points, spin-polarised): from 51 s to 1.9 min (both of those: bands at 320 k-points) on 16 vCPUs, summing to 10 min.", "BoltzTraP2, band interpolation and Boltzmann transport, 4 runs (12 atoms, 6 bands): from 3 s (138 irreducible k-points) to 6 s (833 irreducible k-points) on 4 vCPUs (AMD EPYC), summing to 17 s.", "Together these used 2.7 vCPU-hours."]}}